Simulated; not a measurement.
{"formula": "CaZr4O9", "space_group": "C2/m", "property": "spin–orbit splittings at the band edges", "method": {"name": "r²SCAN with spin–orbit coupling", "program": "dft", "known_error": "In our tests on 11 semiconductors with no atom heavier than tellurium, r²SCAN's split-off energies were typically 5% under the measured ones (in Carrier and Wei, arXiv:cond-mat/0403409), while its gaps are usually too narrow, and its spin splittings have had only one test against measurement (Sakano et al., arXiv:1205.3005)."}, "notes": ["The bands, and so the gap, were made self-consistent with spin–orbit coupling, with no atom moved.", "The crystal has an inversion, which with time reversal keeps every level twofold, so no band's spins are split.", "The remaining notes are on the crystal's structure and ground state.", "The gap in r²SCAN is typically 20 to 30% too narrow, by our tests."], "values": {"r²SCAN_gap_without_the_coupling_eV": 2.38, "r²SCAN_gap_with_the_coupling_eV": 2.38, "valence_top_at": "Γ", "conduction_bottom_at": "Γ", "valence_spin_splitting_meV": 0, "valence_spin_splitting_coefficient_α_eV_Å": 0, "conduction_spin_splitting_meV": 0, "conduction_spin_splitting_coefficient_α_eV_Å": 0}, "structure": {"cell": {"a": 32.681, "b": 3.473, "c": 6.134, "beta": 92.28}, "sites": [["Ca", "2a", 0, 0, 0], ["Ca", "2d", 0, 0.5, 0.5], ["Zr", "4i", 0.0873, 0, 0.6688], ["Zr", "4i", 0.1919, 0, 0.3962], ["Zr", "4i", 0.2934, 0, 0.1161], ["Zr", "4i", 0.3951, 0, 0.8257], ["O", "4i", 0.0263, 0, 0.6928], ["O", "4i", 0.0727, 0, 0.0606], ["O", "4i", 0.1286, 0, 0.3949], ["O", "4i", 0.182, 0, 0.7578], ["O", "4i", 0.2301, 0, 0.1196], ["O", "4i", 0.2842, 0, 0.4764], ["O", "4i", 0.3314, 0, 0.8397], ["O", "4i", 0.39, 0, 0.1828], ["O", "4i", 0.4318, 0, 0.5612]], "relaxed_in": "r²SCAN", "starting_structure": "a calculated one from the Alexandria database"}, "ground_state": {"method": "r²SCAN", "program": "dft", "energy_above_hull_meV_per_atom": 102, "magnetic_order": "none"}, "notes_on_the_results": {"notes": ["Without the coupling, neither edge is a threefold level that lies clear of the other bands, so no split-off energy is given.", "The remaining notes are on the crystal's structure and ground state.", "Another structure of this formula, one from the Materials Project in space group C2/c, lies 98 meV per atom below the crystal."]}, "run_times": {"this_property": ["r²SCAN+SOC single point with band energies (28 atoms, 49 k-points, with a search for the band edges over many further k-points): 39 s on 16 vCPUs (AMD EPYC)."]}}